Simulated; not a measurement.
{"formula": "KRhPu2S4", "space_group": "Cmcm", "property": "magnetic ground state among collinear orders", "method": {"name": "r²SCAN", "program": "dft", "known_error": "On compounds of Ce, Yb and the actinides in our tests, it told rightly whether a magnet has a net moment or is an antiferromagnet in 29 of 41, and gave moments to 30 of 43 that have no magnetic order."}, "notes": ["The moments are spins alone, and a site's is that within a sphere whose radius is about 0.4 of its atom's shortest bond.", "A label such as S1 counts that element's sites, in the structure's order.", "The values with spin–orbit coupling rest on a further run, with no atom moved and the spins started along c. All the others leave it out. A small change in an actinide's spin doesn't show that the coupling matters little.", "A partly filled 5f shell has several states in r²SCAN, and a calculation can end in one that is up to 0.1 eV per atom above the lowest, with another gap and another ranking of the magnetic orders. In our tests, r²SCAN's volumes for metals with moments on plutonium ran from 6% too small to 10% too large.", "The moments on plutonium are the spins alone, without the orbital moment, which opposes the spin and is usually as large or larger. The real moments on plutonium, and their order, may be quite different, and in many such metals they vanish. With five 5f electrons plutonium's real moment is about 1 μB at most, and with six it is zero, so a larger spin here doesn't mean a larger real moment.", "DFT can miss strong correlation in the 5f bands of plutonium, so the real states at the Fermi level may be quite different.", "r²SCAN can give a metal moments that are too large, or that the real one lacks, and can choose the wrong order."], "caution": "Some of these results are doubtful; see the notes after them.", "structure": {"cell": {"a": 3.886, "b": 14.05, "c": 13.766}, "sites": [["K", "4c", 0, 0.1081, 0.25], ["Rh", "4c", 0, 0.8411, 0.25], ["Pu", "8f", 0, 0.3663, 0.062], ["S", "4a", 0, 0, 0], ["S", "4c", 0, 0.4313, 0.25], ["S", "8f", 0, 0.2652, 0.6111]], "relaxed_in": "r²SCAN", "starting_structure": "a calculated one from the Alexandria database"}, "values": {"magnetic_order": "antiferromagnetic", "kind_of_order_is_decided_in_this_method": true, "net_moment_μB_per_formula_unit": 0.0, "site_moments_μB": {"Rh": [0.49, -0.49], "Pu": [4.61, -4.61], "S1": [0.08, -0.08], "S2": [0.11, -0.11], "S3": [0.06, -0.06]}, "with_spin_orbit": {"sizes_of_spin_moments_μB": {"Rh": 0.44, "Pu": 4.36}}, "without_it_on_the_same_k_points": {"sizes_of_spin_moments_μB": {"Rh": 0.51, "Pu": 4.61}}, "list_of_orders": [{"order": "Pu opposed to Rh (spins opposed in all of the Pu–Rh pairs at 3.24 Å, none of the Pu–Pu pairs at 4.12 Å, none at 4.14 Å, none at 5.13 Å, all of the Pu–Rh pairs at 5.15 Å and none of the Pu–Pu pairs at 5.67 Å)", "energy_meV_per_magnetic_atom": -10.2}, {"order": "the ground state's order (spins opposed in all of the Pu–Rh pairs at 3.24 Å, none of the Pu–Pu pairs at 4.12 Å, all at 4.14 Å, none at 5.13 Å, none of the Pu–Rh pairs at 5.15 Å and none of the Pu–Pu pairs at 5.67 Å)", "energy_meV_per_magnetic_atom": -5.3}, {"order": "Pu opposed to Rh (spins opposed in all of the Pu–Rh pairs at 3.24 Å, none of the Pu–Pu pairs at 4.12 Å, none at 4.14 Å, none at 5.13 Å, all of the Pu–Rh pairs at 5.15 Å and none of the Pu–Pu pairs at 5.67 Å) (0.6 μB on Rh)", "energy_meV_per_magnetic_atom": 0}]}, "ground_state": {"method": "r²SCAN", "program": "dft", "energy_above_hull_meV_per_atom": 78}, "notes_on_the_results": {"notes": ["By their coarse meshes of k-points, the list's energies can be several meV off.", "Spins are parallel out to 4.13 Å, and opposed in all of the Pu–Pu pairs at 4.17 Å and in none at 5.18 Å. The spins form (010) layers 3.3 to 3.8 Å apart, two up and two down. The pairs that S bridges at over 140° are Pu–S–Pu at 5.18 Å (141°) and 5.67 Å (180°), all parallel; and Pu–S–Rh at 5.19 Å (173°), all parallel.", "This is the lowest state found from 20 collinear starts. The list's distances and energies, per Pu, are from rougher runs with fewer k-points, on the structure relaxed from parallel spins. With the two compared states relaxed and with the full k-points, this state lies 10.1 meV per Pu below the state that parallel spins led to. The order that is lowest in the list ends 10.1 meV per Pu above this one. Some spins of a parallel start turned over by themselves, so there is no relaxed parallel state to compare with. The list leaves out further states, from +1.1 up."]}}